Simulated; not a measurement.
{"formula": "Zr2Cu4As5", "space_group": "I4/mmm", "property": "relaxed structure and formation energy", "method": {"name": "r²SCAN", "program": "dft", "known_error": "On compounds other than oxides and halides in our tests, it missed measured formation enthalpies by 0.06 eV per atom and volumes by 1.6% on average. Its competing phases and elements may have used any of our builds. Put on one zero, their energies agreed within 0.13 meV per atom in nine of ten, but about one magnetic run in fifty ended in another state."}, "notes": ["A learned potential took the relaxation's first steps, and DFT finished it. No distortion of lower symmetry was looked for, except any that an order of spins or orbitals brings, so the crystal may be unstable against one.", "The hull is built from a list of measured and predicted phases of these elements, in the same method. Most of those were relaxed by a learned potential and then loosely by DFT, which in a few left the potential's cell as it was.", "In our tests the cohesive energies of 22 transition metals missed by 0.4 eV per atom on average, and a compound carries its elements' errors in proportion.", "The states at the Fermi level are averaged over about 0.1 eV.", "A label such as As1 counts that element's sites, in the structure's order.", "The formation energy is relative to ω-Zr (lower in r²SCAN than its usual form), fcc Cu and black As (not its usual form).", "Our list of phases has no other structure of this formula, so none was compared."], "structure": {"cell": {"a": 3.804, "c": 24.973}, "sites": [["Zr", "4e", 0, 0, 0.1661], ["Cu", "8g", 0, 0.5, 0.0621], ["As", "2a", 0, 0, 0], ["As", "4d", 0, 0.5, 0.25], ["As", "4e", 0, 0, 0.3733]], "relaxed_in": "r²SCAN", "before_relaxation": {"source": "a calculated one, made by putting other elements into a structure from the Materials Project or the Crystallography Open Database and relaxing it with the learned potential PET-OMat", "space_group": "I4/mmm", "cell": {"a": 3.843, "c": 24.811}, "sites": [["Zr", "4e", 0, 0, 0.1653], ["Cu", "8g", 0, 0.5, 0.0635], ["As", "2a", 0, 0, 0], ["As", "4d", 0, 0.5, 0.25], ["As", "4e", 0, 0, 0.3714]]}}, "values": {"formation_energy_eV_per_atom": -0.49, "energy_above_hull_meV_per_atom": 36, "cohesive_energy_eV_per_atom": 4.24, "band_gap_eV": 0.0, "states_at_fermi_level_per_eV_per_atom": 0.22, "unenhanced_sommerfeld_coefficient_mJ_per_K2_per_mol_of_atoms": 0.52, "density_g_per_cm3": 7.46, "volume_Å3_per_atom": 16.43, "magnetic_order": "none", "dimensions_of_bonding": 3, "is_polar": false, "nearest_neighbours_Å": {"Cu–As": 2.45, "As–As": 2.69, "Zr–As": 2.83}, "neighbours": {"Zr": "8 As (4 at 2.83 and 4 at 2.86 Å) and 4 Cu at 3.22 Å", "Cu": "4 As (2 at 2.45 and 2 at 2.49 Å), 5 Cu (4 at 2.69 and 1 at 3.10 Å) and 2 Zr at 3.22 Å [CuAs₄ tetrahedron, angles 99 to 114°]", "As1": "8 Cu at 2.45 Å", "As2": "4 As at 2.69 Å and 4 Zr at 2.83 Å", "As3": "4 Cu at 2.49 Å and 4 Zr at 2.86 Å"}, "shortest_distances_of_other_pairs_Å": {"Zr–Zr": 3.8}, "lowest_mixture_of_other_formulas": [{"formula": "ZrCu2As2", "space_group": "P-3m1", "share_of_atoms": 0.886, "formation_energy_eV_per_atom": -0.577, "structure_is_by_analogy": true}, {"formula": "CuAs10", "space_group": "P-1", "share_of_atoms": 0.1, "formation_energy_eV_per_atom": -0.011, "structure_is_by_analogy": true}, {"formula": "ZrAs2", "space_group": "Pnma", "share_of_atoms": 0.014, "formation_energy_eV_per_atom": -0.959, "structure_is_from": "the Materials Project"}], "energy_above_that_mixture_meV_per_atom": 36}, "notes_on_the_results": {"notes": ["Through its 8 As, Zr shares faces with 4 Zr, edges with 4 Zr and 4 Cu, and corners with 4 Zr and 8 Cu. Through its 4 As, Cu shares edges with 2 Zr and 5 Cu, and corners with 4 Zr and 10 Cu (Cu–As–Cu 99 to 180°).", "No lower state came from starting with parallel or opposed spins."]}, "run_times": {"relaxation_and_ground_state": ["r²SCAN single point, 8 runs (11 atoms): from 8 s (200 k-points, light settings) to 23 s (484 k-points) on 4 vCPUs (AMD EPYC), summing to 2.0 min.", "r²SCAN single point, 3 runs (22 atoms, 100 k-points, spin-polarised, light settings): 13 to 24 s each on 16 vCPUs (AMD EPYC), summing to 53 s.", "r²SCAN relaxation (11 atoms, 200 k-points, 5 steps): 8 s on 16 vCPUs (AMD EPYC).", "r²SCAN single point with band energies (11 atoms, 256 k-points, bands at 119 k-points): 10 s on 16 vCPUs (AMD EPYC).", "Together these used 27 vCPU-minutes."]}}